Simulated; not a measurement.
{"formula": "Ag5Zn2Al", "space_group": "Pbam", "property": "electric field gradients and quadrupole couplings", "method": {"name": "r²SCAN", "program": "dft", "known_error": "In our tests on 74 crystals, 83 quadrupole couplings of various elements lay typically 10% from the measured ones, and within 25% four times in five, though small ones can be far off."}, "notes": ["The gradients are for atoms at rest. Vzz is the tensor's principal value of largest size. A coupling is the size of eQVzz/h, for the isotope's tabulated quadrupole moment Q (Stone, IAEA, INDC(NDS)-0833, 2021). A site's number counts its element's sites in the structure's order."], "caution": "Some of these results are doubtful; see the notes after them.", "values": {"sites": {"Ag1": {"Vzz_1e21_V_per_m2": 2.85, "asymmetry": 0.19}, "Ag2": {"Vzz_1e21_V_per_m2": 1.36, "asymmetry": 0.93}, "Ag3": {"Vzz_1e21_V_per_m2": 2.49, "asymmetry": 0.29}, "Zn": {"Vzz_1e21_V_per_m2": 0.48, "asymmetry": 0.48, "isotope": "67Zn", "quadrupole_coupling_size_MHz": 1.4, "highest_NQR_line_MHz": 0.404}, "Al": {"Vzz_1e21_V_per_m2": -0.48, "asymmetry": 0.37, "Vzz_axis": "at 30° to its shortest bond (to Ag)", "isotope": "27Al", "quadrupole_coupling_size_MHz": 1.71, "highest_NQR_line_MHz": 0.5}}}, "structure": {"cell": {"a": 5.572, "b": 11.077, "c": 4.178}, "sites": [["Ag", "2a", 0, 0, 0], ["Ag", "4g", 0.0593, 0.2585, 0], ["Ag", "4h", 0.2085, 0.6169, 0.5], ["Zn", "4h", 0.2053, 0.8705, 0.5], ["Al", "2c", 0, 0.5, 0]], "relaxed_in": "r²SCAN", "starting_structure": "a calculated one from the Alexandria database"}, "ground_state": {"method": "r²SCAN", "program": "dft", "energy_above_hull_meV_per_atom": 28, "magnetic_order": "none"}, "notes_on_the_results": {"notes": ["At Al, a coarser mesh of k-points changes the gradient by 6%.", "By Löwdin's projections, Al's p orbital along the axis of Vzz holds 1.00 electrons, and the two across it 1.03 each on average. These counts move charge from anions to cations, so they compare only between sites with like neighbours, and to about 0.03 electron. In our tests an imbalance of under 0.2 electron followed the gradient poorly.", "At Ag1, Ag2, Ag3 and Zn, a coarser mesh of k-points may change the gradient by up to a quarter, or by 0.04 × 10²¹ V/m² where it is small.", "Where the asymmetry is near 1, Vzz's sign and axis say little."]}, "run_times": {"this_property": ["r²SCAN single point with electric field gradients, 2 runs (16 atoms): 15 s (378 k-points) and 24 s (704 k-points) on 16 vCPUs (AMD EPYC).", "r²SCAN single point (16 atoms, 378 k-points): 25 s on 16 vCPUs (AMD EPYC).", "Together these used 17 vCPU-minutes."]}}